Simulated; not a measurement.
{"formula": "Ti3Sn2O10", "space_group": "Cmm2", "property": "elastic stiffness", "method": {"name": "r²SCAN, from the stresses under small strains with the atoms relaxed, at 0 K", "program": "dft", "known_error": "In our tests of r²SCAN on semiconductors and insulators without moments, the bulk modulus was typically 6% from the measured one (167 crystals), and the shear modulus 4%, mostly too high (57)."}, "notes": ["The values leave out spin–orbit coupling.", "The remaining notes are on the crystal's structure and ground state.", "The gap in r²SCAN is typically 20 to 30% too narrow, by our tests."], "caution": "Some of these results are doubtful; see the notes after them.", "values": {"bulk_modulus_GPa": null, "shear_modulus_GPa": null, "young_modulus_GPa": null, "poisson_ratio": null, "elastically_stable": null, "elastic_constants_GPa": null, "density_g_per_cm3": 5.4}, "structure": {"cell": {"a": 6.591, "b": 6.597, "c": 15.296}, "sites": [["Ti", "2a", 0, 0, 0], ["Ti", "2a", 0, 0, 0.192], ["Ti", "2a", 0, 0, 0.3916], ["Ti", "2a", 0, 0, 0.591], ["Ti", "2b", 0, 0.5, 0.0917], ["Ti", "2b", 0, 0.5, 0.6894], ["Sn", "2a", 0, 0, 0.791], ["Sn", "2b", 0, 0.5, 0.2893], ["Sn", "2b", 0, 0.5, 0.4926], ["Sn", "2b", 0, 0.5, 0.8946], ["O", "4d", 0.297, 0, 0.3909], ["O", "4d", 0.2999, 0, 0.1869], ["O", "4d", 0.2999, 0, 0.5951], ["O", "4d", 0.3011, 0, 0.9993], ["O", "4d", 0.3088, 0, 0.7879], ["O", "4e", 0, 0.1876, 0.2906], ["O", "4e", 0, 0.1877, 0.4907], ["O", "4e", 0, 0.1913, 0.8978], ["O", "4e", 0, 0.1941, 0.0935], ["O", "4e", 0, 0.1994, 0.6858]], "relaxed_in": "r²SCAN", "starting_structure": "a calculated one from the Materials Project"}, "ground_state": {"method": "r²SCAN", "program": "dft", "energy_above_hull_meV_per_atom": 36, "magnetic_order": "none"}, "notes_on_the_results": {"notes": ["Two cells with opposite strains lie on average 0.20 meV per atom lower than they would if their stress were linear in the strain, so the stresses give no reliable elastic constants. That happens where the structure is a shallow saddle at 0 K, so that a small strain of either sign tips its atoms off their places.", "A linear fit to the stresses all the same gives, in GPa, C₁₁ = 451, C₁₂ = 34.1, C₁₃ = 172, C₂₂ = 442, C₂₃ = 153, C₃₃ = 459, C₄₄ = 101, C₅₅ = 120, C₆₆ = 45.5 (atoms relaxed under strains of about 1%, x along a and y in the plane of a and b). Hill's mean of those gives a bulk modulus of 227 GPa and a shear modulus of 107 GPa. These numbers may be far off, and don't count as results."]}, "run_times": {"this_property": ["r²SCAN relaxation in a fixed cell for the elastic constants, 4 runs (30 atoms, 64 k-points): from 6 s (7 steps) to 7 s (12 steps) on one H100 GPU, summing to 25 s.", "r²SCAN relaxation in a fixed cell for the elastic constants, 3 runs (30 atoms, 64 k-points): from 82 s (5 steps) to 4.1 min (12 steps) on 16 vCPUs (Intel Xeon), summing to 6.9 min.", "Together these used 1.8 vCPU-hours and 25 s of an H100."]}}